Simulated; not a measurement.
{"formula": "Th6Si2PTe3", "space_group": "C2/m", "property": "plasma frequency and Fermi velocity", "method": {"name": "r²SCAN+rVV10", "program": "The DFT code and BoltzTraP2 26.3.1", "known_error": "In our tests on 28 metals, its plasma frequencies missed the measured ones by 13% in the median and were mostly too high, most of all in the magnets Fe and FeSn, at 1.7 and 2.6 times the measured."}, "notes": ["BoltzTraP2 interpolated the bands from 1171 irreducible k-points. The sums over the Fermi surface are at 300 K, without spin–orbit coupling. The plasma frequency is Drude's, unscreened. All electrons are taken to have one mean free path λ, which isn't calculated. Correlations that make electrons heavier are left out."], "values": {"plasma_frequency_eV": 3.03, "rms_fermi_velocity_1e5_m_per_s": 4.27, "resistivity_times_mean_free_path_1e-16_ohm_m2": 24.7, "lowest_plasma_frequency_eV": 1.79, "highest_plasma_frequency_eV": 3.54, "resistivity_times_mean_free_path_along_best_axis_1e-16_ohm_m2": 19.2, "resistivity_times_mean_free_path_along_worst_axis_1e-16_ohm_m2": 56.1}, "structure": {"cell": {"a": 19.228, "b": 4.281, "c": 8.851, "beta": 106.42}, "sites": [["Th", "4i", 0.1559, 0, 0.1025], ["Th", "4i", 0.1761, 0, 0.5612], ["Th", "4i", 0.4924, 0, 0.7772], ["Si", "4i", 0.3347, 0, 0.6689], ["P", "2a", 0, 0, 0], ["Te", "2c", 0, 0, 0.5], ["Te", "4i", 0.3322, 0, 0.1672]], "relaxed_in": "r²SCAN+rVV10", "starting_structure": "a calculated one from the Alexandria database"}, "ground_state": {"method": "r²SCAN+rVV10", "program": "dft", "energy_above_hull_meV_per_atom": 1, "magnetic_order": "none"}, "notes_on_the_results": {"notes": ["The plasma frequency is 3.54 eV at 23° from [101], 3.43 along b and 1.79 at 19° from [10−1], with a root mean square of 3.03. On their own k-mesh, these sums have 0.56 states per eV and atom at the Fermi level.", "The resistivity times λ is 19.2 × 10⁻¹⁶ Ω m² at 22° from [101], 19.4 along b and 56.1 at 20° from [10−1], with a harmonic mean of 24.7."]}, "run_times": {"this_property": ["r²SCAN+rVV10 single point with band energies, 7 runs (12 atoms, 135 k-points): from 15 s (bands at 168 k-points) to 79 s (bands at 1,171 k-points) on 16 vCPUs, summing to 5.3 min.", "BoltzTraP2, band interpolation and Boltzmann transport, 4 runs (12 atoms, 7 bands): from 3 s (69 irreducible k-points) to 6 s (1,171 irreducible k-points) on 4 vCPUs (AMD EPYC), summing to 16 s.", "Together these used 86 vCPU-minutes."]}}